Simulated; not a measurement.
{"formula": "Na2InAsTe4", "space_group": "P2/m", "property": "orbital make-up of the electronic states", "method": {"name": "r²SCAN+rVV10, with Löwdin's projections of the states", "program": "our DFT code", "known_error": "In our tests on 61 crystals, our DFT code and VASP agreed within 0.05 eV on a centre and 1 point on a share nine times in ten, but another choice of orbitals often changes a share by 10 to 60% of itself, and typically moves a centre by 0.1 eV, or by 0.3 for an early metal's d and 0.7 for a metal's p."}, "notes": ["Our DFT code projects the states on free atoms' orbitals, made orthogonal by Löwdin's method, and our own script averages over energy, so counts and shares are approximate.", "A shell's centre is the mean energy of the middle 80% of its filled states, over all its element's atoms, and its marks are the means around their 10% and 90% points. Its count includes its share of the bonds, so a formally empty shell has one too.", "Energies are from the valence-band top, and states are counted down to −17 eV. A shell may have gaps between its marks, so its centre is a mean and needn't be a level. Weight in a distant band can pull a mark far out, and the centre too.", "The shares of the highest filled and the lowest empty state are means over any states that are degenerate with them. Those within 0.3 eV can differ, since a flatter band nearby can outweigh that state.", "The rest of the states lies in shells that aren't named, such as most elements' outer s, or in no orbital, as between the atoms. Most metals' empty p shells aren't projected on, so their neighbours' counts and shares take in part of that weight.", "These states are calculated without spin–orbit coupling, which would split In 5p and Te 5p.", "The remaining notes are on the crystal's structure and ground state.", "With spin–orbit coupling a gap in r²SCAN+rVV10 is usually too narrow, so it needn't be nearer the real one than the gap without."], "caution": "The crystal's structure or ground state is in some doubt; see the notes after the results.", "values": {"filled_shells": {"In 5s": {"electrons_per_atom": 1.1, "centre_eV": -5.69, "lower_mark_eV": -10.7, "upper_mark_eV": -4.0}, "In 5p": {"electrons_per_atom": 1.8, "centre_eV": -4.73, "lower_mark_eV": null, "upper_mark_eV": -1.3}, "As 4s": {"electrons_per_atom": 2.0, "centre_eV": -10.08, "lower_mark_eV": -12.8, "upper_mark_eV": -2.2}, "As 4p": {"electrons_per_atom": 2.9, "centre_eV": -3.68, "lower_mark_eV": -8.4, "upper_mark_eV": -1.8}, "Te 5s": {"electrons_per_atom": 1.8, "centre_eV": -10.41, "lower_mark_eV": -11.8, "upper_mark_eV": -7.4}, "Te 5p": {"electrons_per_atom": 4.5, "centre_eV": -1.86, "lower_mark_eV": -4.5, "upper_mark_eV": -0.4}}, "shares_within_0.3_eV_of_the_valence_band_top_percent": {"Te 5p": 92, "As 4s": 4, "As 4p": 1, "the rest": 2}, "shares_within_0.3_eV_of_the_conduction_band_bottom_percent": {"In 5s": 43, "Te 5p": 33, "Te 5s": 3, "In 5p": 1, "the rest": 21}, "shares_of_the_highest_filled_state_percent": {"Te 5p": 97, "As 4s": 1, "the rest": 1}, "shares_of_the_lowest_empty_state_percent": {"In 5s": 44, "Te 5p": 30, "Te 5s": 3, "the rest": 23}}, "structure": {"cell": {"a": 7.261, "b": 4.236, "c": 7.904, "beta": 108.09}, "sites": [["Na", "1a", 0, 0, 0], ["Na", "1e", 0.5, 0.5, 0], ["In", "1f", 0, 0.5, 0.5], ["As", "1g", 0.5, 0, 0.5], ["Te", "2m", 0.2458, 0, 0.7224], ["Te", "2n", 0.2666, 0.5, 0.2807]], "relaxed_in": "r²SCAN+rVV10", "starting_structure": "a calculated one from the Alexandria database"}, "ground_state": {"method": "r²SCAN+rVV10", "program": "our DFT code", "energy_above_hull_meV_per_atom": 44, "magnetic_order": "none"}, "notes_on_the_results": {"notes": ["Part of In 5p lies far down, among the s bands, which pull its lower mark down to −11.1 eV, so that isn't given as a value.", "The remaining notes are on the crystal's structure and ground state.", "In r²SCAN+rVV10, a gap as narrow as this crystal's is often half the real one, or less."]}, "run_times": {"this_property": ["Our DFT code, r²SCAN+rVV10 single point with density of states (8 atoms, 140 k-points, 832-point k-mesh for the density of states): 43 s on 16 vCPUs (Intel Xeon)."]}}